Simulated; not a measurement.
{"material": "VNi₂Ga on c-BN(001)", "family": "contacts to nitride semiconductors", "design": {"semiconductor": "c-BN", "face": "(001)", "contact": "VNi2Ga"}, "name": "VNi₂Ga on c-BN(001)", "semiconductor": "c-BN", "semiconductor_face": "(001)", "contact": "VNi2Ga", "contact_structure": "relaxed from COD 1522462", "contact_space_group": "Fm-3m", "spin": "none, so any magnetic order is left out", "terminating_element": null, "segregated_element": null, "method": "Periodic cells of alternating semiconductor and contact, each with two interfaces and its own orientation of the contact, which takes the strain. The learned potential PET-MAD chose each cell's endings and arrangement. Our DFT code then relaxed all but the semiconductor's middle in r²SCAN (PAW, 480 eV). A barrier joins r²SCAN's Fermi level to the bulk's HSE06 band edges through the electrostatic potential in that middle, with spin–orbit coupling in the valence edge. It and the interface energy are means of the cell's two interfaces. The interface energy is against the bulk semiconductor and the strained contact, whose strain energy is the learned potential's, at the chemical potentials given, which are in the middle of any range that is left free, and against the pure element for any added atoms. That with no reservoir has each cell at the potentials that favour it least, of those that the two crystals allow. A relaxation has settled once its forces are under 0.12 eV/Å and the next step promises under 0.03 eV, or once they are under 0.35 eV/Å and two steps have gained under 0.03 eV.", "check_against_measurements": {"summary": "This method failed its comparison with measurements on such contacts. Against published electron barriers of 13 contacts on GaN and AlN, it was 1.16 eV off (root mean square), though studies of n-type and p-type layers differ by more than that among themselves. Within one study, the difference between two contacts was 1.00 eV off, which is worse than the 0.42 eV of predicting none. AlGaN₂, BN, most compounds and interface energies are unchecked. That comparison came before the search was made to favour stoichiometric faces, and a rerun of most of its cases was still worse than predicting none. The calculated gaps of GaN and AlN are 3.15 and 5.61 eV, against a measured 3.43 (Liu et al., MRS Proceedings) and 6.02 (Physical Review B 82, 075208, 2010). So these values are this method's, and aren't known to be a real contact's.", "properties": {}}, "notes": ["with one cell, the barrier is that of the arrangement found, and another search could give a different one", "every interface is clean and at 0 K; the search lets the outer 3 to 4 Å of each crystal mix, which for a reactive metal can take up most or all of the contact, as that may be only 11 Å thick", "the search is short and can miss the lowest arrangement, and the barriers have no image lowering or band bending", "the k-mesh is shifted to leave out the zone's centre, so states at a band's very edge aren't sampled; a negative barrier means that the Fermi level lies in the band, and its size is rough", "VASP supplied the band edges' small steps from the k-mesh to the true extrema, and the spin–orbit shift", "in choosing the cells, any more or less N than a stoichiometric face has was priced at whichever end of the semiconductor's range of chemical potentials favours it least"], "electron_barrier_eV": 3.28, "hole_barrier_eV": 2.5, "hse06_band_gap_eV": 5.78, "interface_energy_J_per_m2": 3.89, "interface_energy_with_no_reservoir_J_per_m2": 4.27, "values_are": "means over the cells", "cells_without_a_result": 0, "barrier_standard_error_eV": 0.34, "barrier_standard_error_is": "from the difference between a cell's two interfaces", "chemical_potentials_against_the_elements_eV": {"B": -1.32, "N": -1.32, "V": -0.41, "Ni": -0.2, "Ga": -0.41}, "cells": [{"contact_face": "(100)", "contact_strains_percent": [-0.5, -0.5], "area_angstrom2": 32.6, "formula": "B50Ga10N51Ni19V10", "electron_barrier_eV": 3.28, "hole_barrier_eV": 2.5, "interface_energy_J_per_m2": 3.89, "rough_electron_barriers_at_the_semiconductors_upper_and_lower_faces_from_the_field_in_its_middle_eV": [3.62, 2.94], "k_mesh": [6, 6, 1], "largest_force_eV_per_angstrom": 0.247, "relaxation_settled": true, "thickest_mixed_layer_angstrom": 0.0, "contact_atoms": 39, "contact_atoms_over_3.6_angstrom_from_the_semiconductors": 23, "structure_from_the_learned_potential": {"lattice_angstrom": [[2.555, 5.11, 0.0], [-5.11, 2.555, 0.0], [-0.276, -0.618, 32.977]], "species": ["V", "V", "Ga", "Ga", "Ni", "Ni", "Ni", "Ni", "Ga", "Ga", "V", "V", "Ni", "N", "N", "N", "B", "B", "B", "B", "B", "N", "N", "N", "N", "N", "B", "B", "B", "B", "B", "N", "N", "N", "N", "N", "B", "B", "B", "B", "B", "N", "N", "N", "N", "N", "B", "B", "B", "B", "B", "N", "N", "N", "N", "N", "B", "B", "B", "B", "B", "N", "N", "N", "N", "N", "B", "B", "B", "B", "B", "N", "N", "N", "N", "N", "B", "B", "B", "B", "B", "N", "N", "N", "N", "N", "B", "B", "B", "B", "B", "N", "N", "N", "N", "N", "B", "B", "B", "B", "B", "N", "N", "N", "N", "N", "B", "B", "B", "B", "B", "N", "N", "N", "Ni", "Ni", "V", "V", "Ga", "Ga", "Ni", "Ni", "Ni", "Ni", "Ga", "Ga", "V", "V", "Ni", "Ni", "Ni", "Ni", "V", "V", "Ga", "Ga", "Ni", "Ni", "Ni", "Ni"], "cartesian_positions_angstrom": [[-3.607, 2.626, -12.661], [0.224, 3.874, -12.664], [-0.996, 1.351, -12.666], [-2.316, 5.166, -12.651], [2.024, 4.51, -11.269], [-1.627, 3.223, -11.251], [-0.25, 5.744, -11.223], [0.789, 2.105, -11.114], [-3.65, 2.564, -10.006], [-2.106, 5.251, -9.84], [-1.069, 1.378, -9.597], [0.131, 3.906, -9.296], [-3.854, 4.561, -8.647], [1.238, 5.11, -8.132], [-1.223, 2.648, -8.118], [-3.819, 2.639, -8.084], [-2.546, 2.602, -7.28], [-2.536, 7.649, -7.282], [-0.08, 2.566, -7.165], [-2.771, 5.087, -7.126], [0.197, 5.108, -7.119], [-2.56, 6.361, -6.356], [-0.011, 6.381, -6.345], [-2.545, 3.852, -6.298], [-0.021, 1.267, -6.292], [0.001, 3.854, -6.292], [-1.278, 6.38, -5.427], [-3.851, 3.826, -5.395], [-1.277, 1.279, -5.393], [-1.284, 3.851, -5.393], [1.276, 3.832, -5.386], [-3.836, 2.547, -4.522], [1.282, 5.105, -4.506], [-1.287, 2.562, -4.515], [-1.277, 5.117, -4.512], [-3.838, 5.11, -4.51], [-0.002, 5.113, -3.598], [-2.557, 2.554, -3.6], [-2.558, 5.111, -3.6], [0.002, 0.0, -3.596], [-0.006, 2.555, -3.6], [0.0, 6.387, -2.71], [-2.555, 3.832, -2.71], [-2.555, 6.387, -2.71], [0.0, 1.278, -2.71], [0.0, 3.832, -2.71], [1.278, 3.832, -1.807], [-1.278, 1.278, -1.807], [-1.278, 3.832, -1.807], [-1.278, 6.387, -1.807], [-3.832, 3.832, -1.807], [1.278, 5.11, -0.903], [-1.278, 2.555, -0.903], [-1.278, 5.11, -0.903], [-3.832, 2.555, -0.903], [-3.832, 5.11, -0.903], [-2.555, 5.11, 0.0], [0.0, 0.0, 0.0], [0.0, 2.555, 0.0], [0.0, 5.11, 0.0], [-2.555, 2.555, 0.0], [-2.555, 6.387, 0.903], [0.0, 1.278, 0.903], [0.0, 3.832, 0.903], [0.0, 6.387, 0.903], [-2.555, 3.832, 0.903], [-1.278, 3.832, 1.807], [-1.278, 6.387, 1.807], [-3.832, 3.832, 1.807], [1.278, 3.832, 1.807], [-1.278, 1.278, 1.807], [-1.278, 5.11, 2.71], [-3.832, 2.555, 2.71], [-3.832, 5.11, 2.71], [1.278, 5.11, 2.71], [-1.278, 2.555, 2.71], [0.002, 2.554, 3.609], [0.001, 5.11, 3.607], [-2.555, 2.555, 3.608], [-2.555, 5.11, 3.605], [0.001, -0.001, 3.606], [-0.003, 1.275, 4.514], [-0.003, 3.834, 4.514], [-2.56, 1.277, 4.514], [-2.554, 3.834, 4.512], [-2.555, 6.386, 4.514], [-1.278, 3.831, 5.406], [-1.279, 6.385, 5.411], [-1.28, 1.274, 5.405], [-3.833, 3.831, 5.408], [1.277, 3.826, 5.406], [-1.277, 5.107, 6.314], [-1.276, 2.55, 6.309], [-3.844, 2.556, 6.319], [1.283, 5.101, 6.315], [1.269, 2.553, 6.314], [-2.557, 2.559, 7.186], [0.006, 5.098, 7.192], [-2.559, 5.112, 7.201], [-0.005, 2.538, 7.215], [2.551, 5.111, 7.226], [0.007, 6.38, 8.083], [-2.558, 3.846, 8.088], [-0.006, 3.805, 8.105], [-2.549, 6.375, 8.135], [-0.012, 1.284, 8.157], [-1.289, 3.845, 8.938], [-1.247, 6.472, 8.965], [-1.31, 1.199, 9.016], [-3.843, 3.844, 9.082], [1.278, 3.796, 9.082], [-3.7, 2.551, 9.851], [1.139, 5.083, 9.875], [-3.758, 5.107, 9.962], [-1.844, 2.722, 10.515], [-0.746, 4.972, 10.514], [-2.744, 4.682, 11.495], [-1.298, 0.702, 11.59], [-1.374, 7.07, 11.7], [0.015, 3.079, 11.789], [-0.624, 5.142, 13.032], [-2.056, 2.687, 13.1], [1.858, 3.963, 13.114], [-4.476, 3.796, 13.209], [-2.566, 4.593, 14.53], [-1.353, 0.756, 14.538], [-0.052, 3.269, 14.551], [-3.862, 1.945, 14.598], [-0.641, 5.129, 16.036], [0.614, 1.355, 15.947], [1.818, 3.942, 15.966], [-1.949, 2.683, 15.987], [-1.309, 0.731, 17.437], [-2.596, 4.567, 17.425], [-3.883, 1.981, 17.407], [-0.036, 3.248, 17.476], [-2.008, 2.632, 18.883], [1.891, 3.915, 18.902], [0.643, 1.321, 18.874], [-0.669, 5.222, 18.911]]}, "structure_relaxed_in_r2scan": {"lattice_angstrom": [[2.555, 5.11, 0.0], [-5.11, 2.555, 0.0], [-0.273, -0.62, 33.064]], "species": ["V", "V", "Ga", "Ga", "Ni", "Ni", "Ni", "Ni", "Ga", "Ga", "V", "V", "Ni", "N", "N", "N", "B", "B", "B", "B", "B", "N", "N", "N", "N", "N", "B", "B", "B", "B", "B", "N", "N", "N", "N", "N", "B", "B", "B", "B", "B", "N", "N", "N", "N", "N", "B", "B", "B", "B", "B", "N", "N", "N", "N", "N", "B", "B", "B", "B", "B", "N", "N", "N", "N", "N", "B", "B", "B", "B", "B", "N", "N", "N", "N", "N", "B", "B", "B", "B", "B", "N", "N", "N", "N", "N", "B", "B", "B", "B", "B", "N", "N", "N", "N", "N", "B", "B", "B", "B", "B", "N", "N", "N", "N", "N", "B", "B", "B", "B", "B", "N", "N", "N", "Ni", "Ni", "V", "V", "Ga", "Ga", "Ni", "Ni", "Ni", "Ni", "Ga", "Ga", "V", "V", "Ni", "Ni", "Ni", "Ni", "V", "V", "Ga", "Ga", "Ni", "Ni", "Ni", "Ni"], "cartesian_positions_angstrom": [[-3.626, 2.608, -12.662], [0.211, 3.874, -12.677], [-0.998, 1.359, -12.73], [-2.322, 5.166, -12.689], [2.01, 4.535, -11.293], [-1.642, 3.184, -11.258], [-0.234, 5.779, -11.249], [0.781, 2.1, -11.136], [-3.673, 2.571, -9.999], [-2.098, 5.242, -9.917], [-1.095, 1.381, -9.585], [0.125, 3.885, -9.312], [-3.829, 4.614, -8.673], [1.204, 5.098, -8.15], [-1.205, 2.642, -8.118], [-3.815, 2.652, -8.098], [-2.539, 2.606, -7.304], [-2.537, 7.658, -7.303], [-0.039, 2.555, -7.176], [-2.751, 5.088, -7.146], [0.186, 5.11, -7.115], [-2.56, 6.37, -6.362], [-0.003, 6.393, -6.352], [-2.545, 3.844, -6.312], [-0.015, 1.265, -6.303], [0.009, 3.844, -6.283], [-1.276, 6.379, -5.445], [-3.846, 3.819, -5.412], [-1.27, 1.281, -5.41], [-1.285, 3.849, -5.409], [1.285, 3.833, -5.392], [-3.834, 2.543, -4.523], [1.278, 5.111, -4.503], [-1.28, 2.561, -4.515], [-1.278, 5.116, -4.515], [-3.832, 5.106, -4.508], [-0.005, 5.112, -3.606], [-2.555, 2.553, -3.614], [-2.553, 5.111, -3.608], [0.002, -0.002, -3.609], [-0.002, 2.555, -3.608], [0.0, 6.387, -2.71], [-2.555, 3.832, -2.71], [-2.555, 6.387, -2.71], [0.0, 1.278, -2.71], [0.0, 3.832, -2.71], [1.278, 3.832, -1.807], [-1.278, 1.278, -1.807], [-1.278, 3.832, -1.807], [-1.278, 6.387, -1.807], [-3.832, 3.832, -1.807], [1.278, 5.11, -0.903], [-1.278, 2.555, -0.903], [-1.278, 5.11, -0.903], [-3.832, 2.555, -0.903], [-3.832, 5.11, -0.903], [-2.555, 5.11, 0.0], [0.0, 0.0, 0.0], [0.0, 2.555, 0.0], [0.0, 5.11, 0.0], [-2.555, 2.555, 0.0], [-2.555, 6.387, 0.903], [0.0, 1.278, 0.903], [0.0, 3.832, 0.903], [0.0, 6.387, 0.903], [-2.555, 3.832, 0.903], [-1.278, 3.832, 1.807], [-1.278, 6.387, 1.807], [-3.832, 3.832, 1.807], [1.278, 3.832, 1.807], [-1.278, 1.278, 1.807], [-1.278, 5.11, 2.71], [-3.832, 2.555, 2.71], [-3.832, 5.11, 2.71], [1.278, 5.11, 2.71], [-1.278, 2.555, 2.71], [0.0, 2.556, 3.614], [0.0, 5.112, 3.614], [-2.555, 2.556, 3.613], [-2.555, 5.105, 3.613], [-0.0, 0.001, 3.614], [0.002, 1.279, 4.513], [-0.002, 3.834, 4.512], [-2.559, 1.28, 4.513], [-2.56, 3.83, 4.515], [-2.555, 6.384, 4.509], [-1.279, 3.829, 5.415], [-1.281, 6.383, 5.418], [-1.277, 1.274, 5.413], [-3.836, 3.833, 5.424], [1.279, 3.828, 5.416], [-1.273, 5.106, 6.314], [-1.275, 2.548, 6.31], [-3.844, 2.554, 6.319], [1.282, 5.103, 6.317], [1.274, 2.556, 6.322], [-2.559, 2.563, 7.199], [0.008, 5.109, 7.212], [-2.552, 5.119, 7.219], [-0.005, 2.546, 7.231], [2.549, 5.118, 7.244], [0.0, 6.39, 8.091], [-2.553, 3.849, 8.095], [-0.004, 3.812, 8.116], [-2.544, 6.385, 8.147], [-0.004, 1.289, 8.158], [-1.286, 3.833, 8.946], [-1.242, 6.464, 8.982], [-1.311, 1.235, 9.029], [-3.837, 3.854, 9.088], [1.287, 3.814, 9.085], [-3.699, 2.561, 9.863], [1.148, 5.102, 9.863], [-3.759, 5.123, 9.978], [-1.842, 2.728, 10.539], [-0.765, 4.985, 10.547], [-2.761, 4.681, 11.49], [-1.296, 0.698, 11.569], [-1.398, 7.09, 11.693], [0.026, 3.067, 11.76], [-0.648, 5.152, 13.022], [-2.078, 2.685, 13.104], [1.848, 3.962, 13.132], [-4.49, 3.789, 13.234], [-2.576, 4.596, 14.567], [-1.369, 0.757, 14.572], [-0.054, 3.286, 14.54], [-3.875, 1.951, 14.588], [-0.644, 5.115, 16.06], [0.603, 1.358, 15.976], [1.791, 3.936, 16.02], [-1.956, 2.68, 16.013], [-1.328, 0.72, 17.482], [-2.601, 4.55, 17.466], [-3.898, 1.972, 17.426], [-0.059, 3.23, 17.524], [-2.055, 2.634, 18.948], [1.875, 3.907, 18.953], [0.66, 1.292, 18.907], [-0.683, 5.222, 18.929]]}}], "notes_on_the_results": {"notes": ["the search could add or remove atoms at the chemical potentials given, as if from a reservoir, and the interface energy includes what that gained; had the two crystals been their only source, with pure elements left over, the same cells would give 4.27 J/m², or less if those elements reacted in turn"]}, "run_times": ["structure search with the learned potential PET-MAD (140 atoms): 891 s on 16 vCPUs (AMD EPYC).", "r²SCAN relaxation in our DFT code (140 atoms): 147 s on 16 vCPUs (AMD EPYC).", "r²SCAN single point in our DFT code (140 atoms): 1,371 s on 16 vCPUs (Intel Xeon)."]}